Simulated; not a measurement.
{"formula": "Ni3V2O8", "space_group": "Cmce", "property": "infrared spectrum", "method": {"name": "PBEsol+U (U = 6.2 eV on Ni and 2.4 eV on V), from the harmonic vibrations at Γ and the Born charges", "program": "dft", "known_error": "In our tests of r²SCAN on 200 measured infrared and Raman lines of 41 crystals, half of the frequencies were within 1.6% and nine in ten within 7%, soft ones worst, but no intensity was compared with a measurement; none of those tests was in PBEsol+U."}, "notes": ["By symmetry, the optical modes are 10Ag + 8B1g + 7B2g + 11B3g, seen in Raman spectra alone; 12B1u + 11B2u + 8B3u, seen in infrared spectra alone; and 8Au, seen in neither.", "The magnetic order has less symmetry than the atoms, and the modes are averaged over its domains, so any splitting that it causes is left out.", "The lines are at their harmonic, transverse frequencies. Stability away from Γ wasn't calculated. Only some are described one by one, mostly the strongest. Intensities are areas, averaged over directions and for a mole of the formula as it's written. A relative one has the largest as 100, and is null where symmetry forbids the line. Brackets give the direction of the field that is absorbed. Only the main shares of the kinetic energy are given. A line with no motion named may still stretch bonds.", "The remaining notes are on the crystal's structure and ground state.", "In our tests on oxides of divalent Mn or Ni, the gap in r²SCAN with a U was mostly too narrow, by up to 1.8 eV.", "r²SCAN+U can choose the wrong magnetic order, or give one to a crystal that really has none."], "caution": "Some of these results are doubtful; see the notes after them.", "structure": {"cell": {"a": 5.92, "b": 11.402, "c": 8.237}, "sites": [["Ni", "4a", 0, 0, 0], ["Ni", "8e", 0.25, 0.1304, 0.25], ["V", "8f", 0, 0.124, 0.6188], ["O", "8f", 0, -0.0004, 0.2459], ["O", "8f", 0, 0.2489, 0.2298], ["O", "16g", 0.2338, 0.1187, 0.4992]], "relaxed_in": "r²SCAN+U (U = 2.4 eV on Ni and 1 eV on V)", "starting_structure": "a measured one from the Crystallography Open Database"}, "values": {"infrared_active_lines": 31, "strongest_line_cm-1": 787, "its_intensity_km_per_mol": 2509, "total_intensity_km_per_mol": 10721, "highest_polar_longitudinal_frequency_cm-1": 922, "lines": [{"frequency_cm-1": 120, "symmetry": "Ag", "relative_intensity": null, "raman_active": true, "kinetic_energy": "Ni 52%, V 25%, O 23%"}, {"frequency_cm-1": 240, "symmetry": "B3u (∥ a)", "relative_intensity": 13, "raman_active": false, "kinetic_energy": "Ni 63%, O 28%"}, {"frequency_cm-1": 291, "symmetry": "B2u (∥ b)", "relative_intensity": 16, "raman_active": false, "kinetic_energy": "Ni 53%, O 38%"}, {"frequency_cm-1": 646, "symmetry": "B1u (∥ c)", "relative_intensity": 64, "raman_active": false, "kinetic_energy": "O 69%, V 30%", "motion": "stretches V–O antisymmetrically"}, {"frequency_cm-1": 658, "symmetry": "B2u (∥ b)", "relative_intensity": 88, "raman_active": false, "kinetic_energy": "O 70%, V 29%", "motion": "stretches V–O antisymmetrically"}, {"frequency_cm-1": 787, "symmetry": "B3u (∥ a)", "relative_intensity": 100, "raman_active": false, "kinetic_energy": "O 65%, V 35%", "motion": "stretches V–O antisymmetrically"}, {"frequency_cm-1": 791, "symmetry": "B1u (∥ c)", "relative_intensity": 36, "raman_active": false, "kinetic_energy": "O 71%, V 29%", "motion": "stretches V–O antisymmetrically"}, {"frequency_cm-1": 828, "symmetry": "B2u (∥ b)", "relative_intensity": 23, "raman_active": false, "kinetic_energy": "O 93%", "motion": "stretches V–O"}, {"frequency_cm-1": 833, "symmetry": "B1u (∥ c)", "relative_intensity": 20, "raman_active": false, "kinetic_energy": "O 94%", "motion": "stretches V–O"}, {"frequency_cm-1": 885, "symmetry": "B2u (∥ b)", "relative_intensity": 12, "raman_active": false, "kinetic_energy": "O 74%, V 26%", "motion": "stretches V–O antisymmetrically"}], "all_absorbing_lines_cm-1": [144, 149, 172, 182, 197, 198, 213, 222, 240, 255, 291, 301, 309, 318, 322, 324, 325, 332, 370, 371, 405, 418, 445, 448, 646, 658, 787, 791, 828, 833, 885], "their_relative_intensities": [0, 0, 0, 0, 0, 0, 1, 0, 13, 8, 16, 1, 0, 6, 6, 0, 3, 4, 6, 9, 1, 6, 2, 0, 64, 88, 100, 36, 23, 20, 12]}, "ground_state": {"method": "r²SCAN+U", "program": "dft", "energy_above_hull_meV_per_atom": 0, "magnetic_order": "ferrimagnetic", "kind_of_order_is_decided_in_this_method": false}, "notes_on_the_results": {"notes": ["Perturbation theory here doesn't take r²SCAN+U with spin, so the crystal was relaxed again in PBEsol+U, with a U of 6.2 eV on Ni and 2.4 eV on V. These results are for that crystal, and the structure that is given is the one from which it began. The new cell is 0.2% larger, and its gap on the k-mesh is 2.80 eV.", "The second strongest line, at 658 cm⁻¹, is 88% as strong as the strongest, so a small error could make them change places.", "The Born charges, as means over directions and each element's atoms, are 2.44 for Ni, 4.02 for V and −1.92 for O.", "The remaining notes are on the crystal's structure and ground state.", "The magnetic order is undecided, since the lowest states are too close to rank with confidence.", "The gap depends on the order: in r²SCAN+U and on the same k-points, another state, with opposed spins and no net moment, has a gap that is 0.07 eV wider."]}, "run_times": {"this_property": ["PBEsol+U single point (26 atoms, 45 k-points, spin-polarised): 34 s on 4 vCPUs (AMD EPYC).", "PBEsol+U single point (26 atoms, 160 k-points, spin-polarised): 61 s on 16 vCPUs (Intel Xeon).", "PBEsol+U relaxation (26 atoms, 45 k-points, spin-polarised, 6 steps): 78 s on 16 vCPUs (Intel Xeon).", "PBEsol+U single point with band energies, 3 runs (26 atoms, 160 k-points, spin-polarised): from 72 s (bands at 64 k-points) to 1.7 min (bands at 25 k-points) on 16 vCPUs (Intel Xeon), summing to 4.2 min.", "PBEsol+U DFPT Γ-point phonons, permittivity and Born charges with their ground state (26 atoms, 60 k-points, 144-point k-mesh for the field's response in a reduced basis, spin-polarised): 86 min on 16 vCPUs (AMD EPYC).", "Together these used 25 vCPU-hours."]}}